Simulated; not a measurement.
{"material": "TiCu on Ge(111)", "family": "metallic compounds on silicon and germanium", "design": {"semiconductor": "Ge", "face": "(111)", "contact": "TiCu"}, "name": "TiCu on Ge(111)", "semiconductor": "Ge", "semiconductor_face": "(111)", "contact": "TiCu", "contact_structure": "relaxed from COD 1524654", "contact_space_group": "P4/nmm", "spin": "none, so any magnetic order is left out", "terminating_element": null, "segregated_element": null, "method": "Periodic cells of alternating semiconductor and contact, each with two interfaces and its own orientation of the contact, which takes the strain. The learned potential PET-MAD chose each cell's endings and arrangement. Our DFT code then relaxed all but the semiconductor's middle in r²SCAN (PAW, 480 eV). A barrier joins r²SCAN's Fermi level to the bulk's HSE06 band edges through the electrostatic potential in that middle, with spin–orbit coupling in the valence edge. It and the interface energy are means of the cell's two interfaces. The interface energy is against the bulk semiconductor and the strained contact, whose strain energy is the learned potential's, at the chemical potentials given, which are in the middle of any range that is left free, and against the pure element for any added atoms. That with no reservoir has each cell at the potentials that favour it least, of those that the two crystals allow. A relaxation has settled once its forces are under 0.12 eV/Å and the next step promises under 0.03 eV, or once they are under 0.35 eV/Å and two steps have gained under 0.03 eV.", "check_against_measurements": {"summary": "This method failed its comparison with measurements on such contacts. Against published barriers of 12 compound contacts on Si and Ge, half of them sputtered nitrides and most with one reading, it was 0.30 eV off (root mean square). The difference between two contacts was 0.36 eV off, which is worse than the 0.26 eV of predicting none, and had the right sign in only 7 of 18 pairs that differ by 0.2 eV or more. Three of the nitrides, including the worst miss, had an amorphous layer at the interface, which the calculation lacks, but it fails without them too. SiGe and interface energies are unchecked. So these values are this method's, and aren't known to be a real contact's.", "properties": {}}, "known_limit": "In the comparison with measurements, six of the seven contacts on Ge whose electron barriers were calculated under 0.35 eV measure 0.49 to 0.60 eV. So a low calculated electron barrier on Ge, or a high one for holes, is probably not a real contact's.", "notes": ["every interface is clean and at 0 K; the search lets the outer 3 to 4 Å of each crystal mix, which for a reactive metal can take up most or all of the contact, as that may be only 11 Å thick", "the search is short and can miss the lowest arrangement, and the barriers have no image lowering or band bending", "the k-mesh is shifted to leave out the zone's centre, so states at a band's very edge aren't sampled; a negative barrier means that the Fermi level lies in the band, and its size is rough", "VASP supplied the band edges' small steps from the k-mesh to the true extrema, and the spin–orbit shift"], "caution": "Some of these results are doubtful; see the notes after them.", "electron_barrier_eV": 0.48, "hole_barrier_eV": 0.18, "hse06_band_gap_eV": 0.65, "interface_energy_J_per_m2": -0.31, "interface_energy_with_no_reservoir_J_per_m2": -0.03, "values_are": "means over the cells", "cells_without_a_result": 0, "barrier_standard_error_eV": 0.14, "barrier_standard_error_is": "from the 0.14 eV by which such a contact's cells usually scatter", "chemical_potentials_against_the_elements_eV": {"Ge": 0.0, "Ti": -0.15, "Cu": -0.15}, "cells": [{"contact_face": "(001)", "contact_strains_percent": [3.0, -6.1], "area_angstrom2": 111.6, "formula": "Cu48Ge123Ti74", "electron_barrier_eV": 0.48, "hole_barrier_eV": 0.18, "interface_energy_J_per_m2": -0.31, "depth_of_the_deepest_atom_whose_bonding_differs_from_the_bulks_angstrom": 4.1, "k_mesh": [4, 2, 1], "largest_force_eV_per_angstrom": 0.054, "relaxation_settled": true, "thickest_mixed_layer_angstrom": 3.4, "contact_atoms": 122, "contact_atoms_over_3.6_angstrom_from_the_semiconductors": 69, "structure_from_the_learned_potential": {"lattice_angstrom": [[0.0, 6.951, 0.0], [-16.053, 0.0, 0.0], [-7.67, 0.307, 40.127]], "species": ["Cu", "Cu", "Cu", "Cu", "Cu", "Cu", "Cu", "Cu", "Cu", "Cu", "Cu", "Cu", "Ti", "Ti", "Ti", "Ti", "Ti", "Ti", "Ti", "Ti", "Ti", "Ti", "Ti", "Ti", "Ge", "Ti", "Ge", "Ti", "Ti", "Ti", "Ti", "Ti", "Ti", "Ti", "Ge", "Ti", "Ti", "Ge", "Ge", "Ge", "Ti", "Ge", "Ge", "Ge", "Ge", "Ge", "Ge", "Ge", "Ti", "Ti", "Ge", "Ge", "Ge", "Ge", "Ge", "Ge", "Ge", "Ge", "Ge", "Ge", "Ge", "Ge", "Ge", "Ge", "Ge", "Ge", "Ge", "Ge", "Ge", "Ge", "Ge", "Ge", "Ge", "Ge", "Ge", "Ge", "Ge", "Ge", "Ge", "Ge", "Ge", "Ge", "Ge", "Ge", "Ge", "Ge", "Ge", "Ge", "Ge", "Ge", "Ge", "Ge", "Ge", "Ge", "Ge", "Ge", "Ge", "Ge", "Ge", "Ge", "Ge", "Ge", "Ge", "Ge", "Ge", "Ge", "Ge", "Ge", "Ge", "Ge", "Ge", "Ge", "Ge", "Ge", "Ge", "Ge", "Ge", "Ge", "Ge", "Ge", "Ge", "Ge", "Ge", "Ge", "Ge", "Ge", "Ge", "Ge", "Ge", "Ge", "Ge", "Ge", "Ge", "Ge", "Ge", "Ge", "Ge", "Ge", "Ge", "Ge", "Ge", "Ge", "Ge", "Ge", "Ge", "Ge", "Ge", "Ti", "Ti", "Ti", "Ge", "Ge", "Ge", "Ge", "Ge", "Ge", "Ge", "Ti", "Ge", "Ge", "Ge", "Ti", "Ti", "Ti", "Ti", "Ti", "Ti", "Ti", "Ti", "Ti", "Ge", "Ge", "Ge", "Ti", "Ti", "Ti", "Ti", "Ti", "Ti", "Ti", "Ti", "Ti", "Ti", "Ti", "Ti", "Cu", "Cu", "Cu", "Cu", "Cu", "Cu", "Cu", "Cu", "Cu", "Cu", "Cu", "Cu", "Cu", "Cu", "Cu", "Cu", "Cu", "Cu", "Cu", "Cu", "Cu", "Cu", "Cu", "Cu", "Ti", "Ti", "Ti", "Ti", "Ti", "Ti", "Ti", "Ti", "Ti", "Ti", "Ti", "Ti", "Ti", "Ti", "Ti", "Ti", "Ti", "Ti", "Ti", "Ti", "Ti", "Ti", "Ti", "Ti", "Cu", "Cu", "Cu", "Cu", "Cu", "Cu", "Cu", "Cu", "Cu", "Cu", "Cu", "Cu"], "cartesian_positions_angstrom": [[-14.272, 5.882, -16.696], [-0.752, 4.795, -16.609], [-11.545, 0.112, -16.572], [-3.484, 3.678, -16.452], [-15.596, 2.053, -16.488], [-8.914, 1.311, -16.436], [-10.174, 4.082, -16.414], [-2.222, 0.935, -16.411], [-7.491, 5.284, -16.368], [-6.094, 2.501, -16.358], [-12.987, 2.955, -16.431], [-4.794, 6.654, -16.371], [-0.234, 6.824, -15.21], [-12.273, 5.004, -15.172], [-13.592, 0.776, -15.204], [-9.581, 6.177, -15.086], [-6.831, 0.44, -15.029], [-2.848, 5.804, -14.952], [-5.43, 4.52, -14.9], [-1.534, 3.072, -14.944], [-10.903, 2.031, -14.922], [-8.185, 3.25, -14.852], [-14.88, 4.2, -14.855], [-4.064, 1.75, -14.678], [-15.568, 1.956, -13.872], [-10.427, 4.282, -13.309], [-0.834, 5.148, -13.3], [-13.01, 2.463, -13.283], [-7.573, 5.344, -13.22], [-11.608, 6.95, -13.149], [-8.819, 0.994, -13.116], [-5.0, 6.589, -13.047], [-6.21, 2.431, -12.99], [-1.825, 0.691, -12.918], [-13.119, 4.872, -12.774], [-3.368, 4.158, -12.731], [-14.808, 6.798, -12.736], [-4.003, 1.741, -11.953], [-10.803, 2.167, -11.906], [-8.393, 3.285, -11.956], [-15.027, 3.286, -11.561], [-9.724, 5.935, -11.366], [-5.816, 4.522, -11.206], [-7.259, 6.959, -11.074], [-1.685, 3.044, -10.974], [-3.322, 6.34, -10.942], [-13.041, 1.314, -10.948], [-0.134, 1.06, -10.785], [-0.825, 5.493, -10.686], [-11.813, 4.348, -10.487], [-14.154, 5.585, -10.533], [-12.035, 6.931, -8.909], [-9.961, 3.45, -8.842], [-14.105, 3.252, -8.875], [-5.99, 3.648, -8.745], [-7.93, 6.977, -8.65], [-3.961, 6.961, -8.614], [-2.02, 3.471, -8.542], [-0.036, 6.957, -8.468], [-10.014, 1.165, -7.884], [-5.967, 1.272, -7.853], [-15.98, 4.532, -7.798], [-12.064, 4.508, -7.825], [-8.031, 4.654, -7.815], [-4.012, 4.675, -7.749], [-13.981, 1.039, -7.741], [-2.026, 1.174, -7.706], [-6.02, 1.158, -5.325], [-8.027, 4.634, -5.325], [-2.007, 1.158, -5.325], [-4.013, 4.634, -5.325], [-14.047, 1.158, -5.325], [0.0, 4.634, -5.325], [-10.033, 1.158, -5.325], [-12.04, 4.634, -5.325], [-4.013, 2.317, -4.506], [-6.02, 5.793, -4.506], [0.0, 2.317, -4.506], [-2.007, 5.793, -4.506], [-12.04, 2.317, -4.506], [-14.047, 5.793, -4.506], [-8.027, 2.317, -4.506], [-10.033, 5.793, -4.506], [-4.013, 2.317, -2.048], [-6.02, 5.793, -2.048], [0.0, 2.317, -2.048], [-2.007, 5.793, -2.048], [-12.04, 2.317, -2.048], [-14.047, 5.793, -2.048], [-8.027, 2.317, -2.048], [-10.033, 5.793, -2.048], [-2.007, 3.476, -1.229], [-4.013, 6.951, -1.229], [-14.047, 3.476, -1.229], [0.0, 6.951, -1.229], [-10.033, 3.476, -1.229], [-12.04, 6.951, -1.229], [-6.02, 3.476, -1.229], [-8.027, 6.951, -1.229], [-2.007, 3.476, 1.229], [-4.013, 6.951, 1.229], [-14.047, 3.476, 1.229], [0.0, 6.951, 1.229], [-10.033, 3.476, 1.229], [-12.04, 6.951, 1.229], [-6.02, 3.476, 1.229], [-8.027, 6.951, 1.229], [0.0, 4.634, 2.048], [-2.007, 1.158, 2.048], [-12.04, 4.634, 2.048], [-14.047, 1.158, 2.048], [-8.027, 4.634, 2.048], [-10.033, 1.158, 2.048], [-4.013, 4.634, 2.048], [-6.02, 1.158, 2.048], [0.0, 4.634, 4.506], [-2.007, 1.158, 4.506], [-12.04, 4.634, 4.506], [-14.047, 1.158, 4.506], [-8.027, 4.634, 4.506], [-10.033, 1.158, 4.506], [-4.013, 4.634, 4.506], [-6.02, 1.158, 4.506], [-14.047, 5.793, 5.325], [0.0, 2.317, 5.325], [-10.033, 5.793, 5.325], [-12.04, 2.317, 5.325], [-6.02, 5.793, 5.325], [-8.027, 2.317, 5.325], [-2.007, 5.793, 5.325], [-4.013, 2.317, 5.325], [-0.129, 2.369, 7.75], [-12.119, 2.334, 7.765], [-10.091, 5.797, 7.786], [-3.965, 2.371, 7.77], [-14.103, 5.777, 7.804], [-8.088, 2.367, 7.821], [-2.079, 5.762, 7.822], [-6.088, 5.803, 7.847], [-0.063, 0.046, 8.525], [-14.148, 3.41, 8.584], [-12.092, 6.932, 8.617], [-5.997, 3.448, 8.618], [-4.069, 0.041, 8.657], [-10.149, 3.511, 8.703], [-8.158, 0.074, 8.722], [-2.024, 3.533, 8.899], [-6.411, 0.317, 10.696], [-2.808, 1.681, 10.72], [-11.563, 1.823, 10.788], [-0.164, 0.551, 10.872], [-5.035, 3.085, 10.882], [-14.038, 2.645, 10.925], [-12.496, 6.336, 11.033], [-9.198, 0.884, 11.117], [-10.855, 4.303, 11.117], [-4.0, 6.311, 11.183], [-2.548, 4.243, 11.716], [-8.488, 5.26, 11.849], [-7.029, 2.472, 12.225], [-15.919, 5.209, 12.315], [-0.058, 2.699, 12.51], [-6.03, 4.913, 12.6], [-14.179, 0.531, 12.708], [-13.193, 4.371, 12.775], [-1.702, 6.918, 12.844], [-10.654, 6.366, 12.978], [-9.514, 2.962, 12.992], [-4.897, 1.116, 13.026], [-7.756, 0.293, 13.272], [-2.492, 2.315, 13.406], [-11.922, 1.854, 13.536], [-3.781, 5.61, 13.748], [-1.578, 4.492, 14.669], [-8.552, 5.148, 14.735], [-15.134, 5.565, 14.784], [-7.132, 2.379, 14.841], [-14.078, 2.666, 14.868], [-4.427, 3.41, 14.917], [-11.286, 4.008, 14.944], [-0.457, 1.5, 14.974], [-12.608, 6.674, 14.965], [-9.856, 1.079, 15.046], [-5.868, 6.324, 15.077], [-3.102, 0.598, 15.246], [-9.203, 3.186, 16.313], [-7.843, 0.241, 16.355], [-1.06, 6.428, 16.411], [-10.478, 5.972, 16.388], [-5.234, 1.441, 16.426], [-6.485, 4.26, 16.393], [-3.643, 5.34, 16.434], [-15.911, 3.652, 16.43], [-11.998, 1.906, 16.416], [-14.542, 0.636, 16.433], [-2.404, 2.682, 16.463], [-13.296, 4.662, 16.429], [-12.531, 6.762, 17.666], [-11.219, 3.944, 17.647], [-9.894, 1.124, 17.66], [-15.182, 5.623, 17.748], [-13.967, 2.705, 17.703], [-3.106, 0.492, 17.753], [-1.73, 4.552, 17.805], [-0.48, 1.578, 17.689], [-5.762, 6.276, 17.678], [-4.478, 3.392, 17.685], [-8.473, 5.141, 17.618], [-7.254, 2.266, 17.646], [-14.524, 0.717, 19.22], [-13.189, 4.779, 19.19], [-11.897, 1.921, 19.157], [-1.114, 6.547, 19.227], [-15.844, 3.6, 19.232], [-5.174, 1.356, 19.121], [-3.79, 5.385, 19.161], [-2.465, 2.487, 19.194], [-7.859, 0.212, 19.085], [-6.503, 4.252, 19.113], [-10.521, 5.992, 19.122], [-9.217, 3.13, 19.119], [-12.506, 6.847, 20.943], [-11.18, 3.994, 20.911], [-9.877, 1.086, 20.862], [-15.163, 5.648, 20.967], [-13.844, 2.777, 20.976], [-3.172, 0.445, 20.904], [-1.789, 4.487, 20.937], [-0.492, 1.601, 20.98], [-5.844, 6.27, 20.812], [-4.501, 3.349, 20.858], [-8.508, 5.157, 20.845], [-7.206, 2.232, 20.823], [-14.529, 0.741, 22.451], [-13.14, 4.865, 22.468], [-11.843, 1.969, 22.402], [-1.116, 6.478, 22.403], [-15.813, 3.609, 22.447], [-5.242, 1.344, 22.29], [-3.81, 5.296, 22.336], [-2.577, 2.49, 22.39], [-7.887, 0.29, 22.307], [-6.466, 4.192, 22.261], [-10.468, 6.061, 22.443], [-9.186, 3.113, 22.317]]}, "structure_relaxed_in_r2scan": {"lattice_angstrom": [[0.0, 6.951, 0.0], [-16.053, 0.0, 0.0], [-7.606, 0.401, 40.098]], "species": ["Cu", "Cu", "Cu", "Cu", "Cu", "Cu", "Cu", "Cu", "Cu", "Cu", "Cu", "Cu", "Ti", "Ti", "Ti", "Ti", "Ti", "Ti", "Ti", "Ti", "Ti", "Ti", "Ti", "Ti", "Ge", "Ti", "Ge", "Ti", "Ti", "Ti", "Ti", "Ti", "Ti", "Ti", "Ge", "Ti", "Ti", "Ge", "Ge", "Ge", "Ti", "Ge", "Ge", "Ge", "Ge", "Ge", "Ge", "Ge", "Ti", "Ti", "Ge", "Ge", "Ge", "Ge", "Ge", "Ge", "Ge", "Ge", "Ge", "Ge", "Ge", "Ge", "Ge", "Ge", "Ge", "Ge", "Ge", "Ge", "Ge", "Ge", "Ge", "Ge", "Ge", "Ge", "Ge", "Ge", "Ge", "Ge", "Ge", "Ge", "Ge", "Ge", "Ge", "Ge", "Ge", "Ge", "Ge", "Ge", "Ge", "Ge", "Ge", "Ge", "Ge", "Ge", "Ge", "Ge", "Ge", "Ge", "Ge", "Ge", "Ge", "Ge", "Ge", "Ge", "Ge", "Ge", "Ge", "Ge", "Ge", "Ge", "Ge", "Ge", "Ge", "Ge", "Ge", "Ge", "Ge", "Ge", "Ge", "Ge", "Ge", "Ge", "Ge", "Ge", "Ge", "Ge", "Ge", "Ge", "Ge", "Ge", "Ge", "Ge", "Ge", "Ge", "Ge", "Ge", "Ge", "Ge", "Ge", "Ge", "Ge", "Ge", "Ge", "Ge", "Ge", "Ge", "Ge", "Ti", "Ti", "Ti", "Ge", "Ge", "Ge", "Ge", "Ge", "Ge", "Ge", "Ti", "Ge", "Ge", "Ge", "Ti", "Ti", "Ti", "Ti", "Ti", "Ti", "Ti", "Ti", "Ti", "Ge", "Ge", "Ge", "Ti", "Ti", "Ti", "Ti", "Ti", "Ti", "Ti", "Ti", "Ti", "Ti", "Ti", "Ti", "Cu", "Cu", "Cu", "Cu", "Cu", "Cu", "Cu", "Cu", "Cu", "Cu", "Cu", "Cu", "Cu", "Cu", "Cu", "Cu", "Cu", "Cu", "Cu", "Cu", "Cu", "Cu", "Cu", "Cu", "Ti", "Ti", "Ti", "Ti", "Ti", "Ti", "Ti", "Ti", "Ti", "Ti", "Ti", "Ti", "Ti", "Ti", "Ti", "Ti", "Ti", "Ti", "Ti", "Ti", "Ti", "Ti", "Ti", "Ti", "Cu", "Cu", "Cu", "Cu", "Cu", "Cu", "Cu", "Cu", "Cu", "Cu", "Cu", "Cu"], "cartesian_positions_angstrom": [[-14.363, 5.774, -16.637], [-0.867, 4.684, -16.55], [-11.613, 0.027, -16.526], [-3.575, 3.6, -16.416], [-15.7, 1.953, -16.434], [-8.936, 1.232, -16.407], [-10.252, 4.029, -16.374], [-2.312, 0.828, -16.364], [-7.536, 5.224, -16.309], [-6.207, 2.438, -16.321], [-13.046, 2.861, -16.388], [-4.884, 6.526, -16.32], [-0.335, 6.714, -15.164], [-12.352, 4.919, -15.116], [-13.678, 0.682, -15.17], [-9.644, 6.12, -15.035], [-6.902, 0.368, -14.958], [-2.936, 5.691, -14.875], [-5.485, 4.436, -14.765], [-1.642, 2.977, -14.853], [-10.949, 1.943, -14.917], [-8.245, 3.186, -14.81], [-14.98, 4.098, -14.79], [-4.182, 1.658, -14.695], [-15.645, 1.843, -13.824], [-10.492, 4.214, -13.277], [-0.888, 5.014, -13.217], [-13.065, 2.365, -13.301], [-7.646, 5.296, -13.205], [-11.654, 6.874, -13.114], [-8.926, 0.962, -13.072], [-5.076, 6.558, -12.96], [-6.344, 2.264, -12.877], [-1.881, 0.545, -12.846], [-13.177, 4.757, -12.72], [-3.462, 4.195, -12.57], [-14.871, 6.661, -12.744], [-4.004, 1.759, -12.001], [-10.894, 2.141, -11.783], [-8.484, 3.241, -11.904], [-15.071, 3.166, -11.52], [-9.72, 5.887, -11.332], [-5.905, 4.463, -11.204], [-7.251, 6.928, -11.042], [-1.737, 2.942, -10.992], [-3.359, 6.32, -10.885], [-13.185, 1.139, -10.976], [-0.171, 0.945, -10.767], [-0.921, 5.367, -10.618], [-11.816, 4.478, -10.442], [-14.259, 5.511, -10.484], [-12.028, 6.937, -8.894], [-9.945, 3.461, -8.837], [-14.068, 3.261, -8.856], [-6.005, 3.648, -8.741], [-7.944, 6.994, -8.631], [-3.969, 6.955, -8.595], [-2.023, 3.456, -8.536], [-0.004, 6.948, -8.444], [-10.034, 1.188, -7.882], [-5.973, 1.261, -7.852], [-15.974, 4.518, -7.786], [-12.031, 4.478, -7.804], [-8.039, 4.664, -7.803], [-4.013, 4.661, -7.747], [-13.955, 1.029, -7.732], [-2.014, 1.147, -7.705], [-6.02, 1.158, -5.325], [-8.027, 4.634, -5.325], [-2.007, 1.158, -5.325], [-4.013, 4.634, -5.325], [-14.047, 1.158, -5.325], [0.0, 4.634, -5.325], [-10.033, 1.158, -5.325], [-12.04, 4.634, -5.325], [-4.013, 2.317, -4.506], [-6.02, 5.793, -4.506], [0.0, 2.317, -4.506], [-2.007, 5.793, -4.506], [-12.04, 2.317, -4.506], [-14.047, 5.793, -4.506], [-8.027, 2.317, -4.506], [-10.033, 5.793, -4.506], [-4.013, 2.317, -2.048], [-6.02, 5.793, -2.048], [0.0, 2.317, -2.048], [-2.007, 5.793, -2.048], [-12.04, 2.317, -2.048], [-14.047, 5.793, -2.048], [-8.027, 2.317, -2.048], [-10.033, 5.793, -2.048], [-2.007, 3.476, -1.229], [-4.013, 6.951, -1.229], [-14.047, 3.476, -1.229], [0.0, 6.951, -1.229], [-10.033, 3.476, -1.229], [-12.04, 6.951, -1.229], [-6.02, 3.476, -1.229], [-8.027, 6.951, -1.229], [-2.007, 3.476, 1.229], [-4.013, 6.951, 1.229], [-14.047, 3.476, 1.229], [0.0, 6.951, 1.229], [-10.033, 3.476, 1.229], [-12.04, 6.951, 1.229], [-6.02, 3.476, 1.229], [-8.027, 6.951, 1.229], [0.0, 4.634, 2.048], [-2.007, 1.158, 2.048], [-12.04, 4.634, 2.048], [-14.047, 1.158, 2.048], [-8.027, 4.634, 2.048], [-10.033, 1.158, 2.048], [-4.013, 4.634, 2.048], [-6.02, 1.158, 2.048], [0.0, 4.634, 4.506], [-2.007, 1.158, 4.506], [-12.04, 4.634, 4.506], [-14.047, 1.158, 4.506], [-8.027, 4.634, 4.506], [-10.033, 1.158, 4.506], [-4.013, 4.634, 4.506], [-6.02, 1.158, 4.506], [-14.047, 5.793, 5.325], [0.0, 2.317, 5.325], [-10.033, 5.793, 5.325], [-12.04, 2.317, 5.325], [-6.02, 5.793, 5.325], [-8.027, 2.317, 5.325], [-2.007, 5.793, 5.325], [-4.013, 2.317, 5.325], [-0.102, 2.369, 7.749], [-12.085, 2.305, 7.758], [-10.112, 5.727, 7.799], [-3.951, 2.43, 7.77], [-14.111, 5.738, 7.796], [-8.07, 2.338, 7.804], [-2.08, 5.794, 7.798], [-6.119, 5.796, 7.864], [-0.056, 0.038, 8.51], [-14.11, 3.367, 8.623], [-12.115, 6.894, 8.592], [-5.998, 3.428, 8.685], [-4.08, 0.079, 8.591], [-10.097, 3.431, 8.758], [-8.188, 0.038, 8.698], [-1.986, 3.575, 8.891], [-6.368, 0.706, 10.616], [-2.75, 1.772, 10.709], [-11.494, 2.014, 10.715], [-0.177, 0.557, 10.856], [-4.94, 3.182, 10.972], [-14.006, 2.681, 11.008], [-12.527, 6.541, 11.015], [-9.154, 0.95, 10.996], [-10.826, 4.398, 11.259], [-3.951, 6.444, 11.068], [-2.52, 4.335, 11.658], [-8.474, 5.331, 11.754], [-6.76, 2.809, 12.645], [-15.954, 5.249, 12.28], [-0.145, 2.722, 12.417], [-5.973, 5.293, 12.357], [-14.345, 0.561, 12.781], [-13.247, 4.571, 12.75], [-1.729, 6.971, 12.859], [-10.617, 6.524, 12.858], [-9.466, 2.874, 12.952], [-4.863, 1.05, 13.026], [-7.744, 0.421, 13.187], [-2.55, 2.369, 13.356], [-11.938, 1.903, 13.518], [-3.784, 5.628, 13.725], [-1.647, 4.48, 14.655], [-8.453, 5.139, 14.644], [-15.15, 5.565, 14.739], [-7.173, 2.314, 15.053], [-14.074, 2.781, 14.833], [-4.57, 3.426, 14.793], [-11.222, 4.079, 14.805], [-0.461, 1.534, 14.88], [-12.579, 6.686, 14.9], [-9.872, 1.054, 15.022], [-5.881, 6.318, 15.031], [-3.106, 0.647, 15.218], [-9.248, 3.192, 16.312], [-7.872, 0.174, 16.361], [-1.08, 6.442, 16.343], [-10.452, 5.948, 16.352], [-5.194, 1.427, 16.44], [-6.519, 4.287, 16.435], [-3.714, 5.357, 16.385], [-15.943, 3.661, 16.399], [-11.969, 1.968, 16.341], [-14.536, 0.682, 16.35], [-2.471, 2.702, 16.423], [-13.241, 4.719, 16.379], [-12.516, 6.824, 17.619], [-11.226, 3.96, 17.632], [-9.898, 1.114, 17.659], [-15.184, 5.65, 17.67], [-13.95, 2.741, 17.647], [-3.116, 0.478, 17.748], [-1.781, 4.586, 17.735], [-0.512, 1.588, 17.634], [-5.778, 6.293, 17.688], [-4.508, 3.406, 17.657], [-8.505, 5.129, 17.63], [-7.246, 2.232, 17.688], [-14.537, 0.746, 19.193], [-13.202, 4.81, 19.172], [-11.909, 1.944, 19.135], [-1.114, 6.557, 19.209], [-15.857, 3.634, 19.204], [-5.176, 1.372, 19.146], [-3.804, 5.389, 19.162], [-2.475, 2.514, 19.18], [-7.869, 0.191, 19.117], [-6.517, 4.251, 19.146], [-10.541, 5.997, 19.126], [-9.232, 3.131, 19.131], [-12.518, 6.863, 20.924], [-11.204, 3.993, 20.902], [-9.893, 1.088, 20.849], [-15.17, 5.671, 20.952], [-13.862, 2.802, 20.953], [-3.167, 0.459, 20.888], [-1.8, 4.511, 20.921], [-0.489, 1.625, 20.957], [-5.848, 6.264, 20.824], [-4.503, 3.359, 20.874], [-8.529, 5.145, 20.858], [-7.224, 2.227, 20.832], [-14.522, 0.753, 22.44], [-13.171, 4.876, 22.463], [-11.878, 1.964, 22.436], [-1.117, 6.502, 22.398], [-15.841, 3.654, 22.45], [-5.253, 1.341, 22.297], [-3.828, 5.321, 22.344], [-2.537, 2.495, 22.391], [-7.9, 0.275, 22.32], [-6.487, 4.187, 22.302], [-10.493, 6.067, 22.445], [-9.214, 3.097, 22.342]]}}], "notes_on_the_results": {"notes": ["in its cell the two crystals have mixed, so the interface isn't abrupt: the barrier there is that of the mixed layer found, and not of the contact's own crystal and face, and the interface energy includes the heat of that reaction, as far as this thin cell and short search let it go", "the search could add or remove atoms at the chemical potentials given, as if from a reservoir, and the interface energy includes what that gained; had the two crystals been their only source, with pure elements left over, the same cells would give −0.03 J/m², or less if those elements reacted in turn"]}, "run_times": ["structure search with the learned potential PET-MAD, 4 runs (165 to 245 atoms): 529 to 1,152 s each on 16 vCPUs (AMD EPYC, Intel Xeon).", "r²SCAN relaxation in our DFT code (245 atoms): 587 s on 60 vCPUs (AMD EPYC).", "r²SCAN single point in our DFT code (245 atoms): 938 s on 60 vCPUs (AMD EPYC)."]}